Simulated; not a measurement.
{"formula": "CaS", "space_group": "Fm-3m", "property": "the optical frequencies, with the atoms that move in each", "method": {"name": "lattice dynamics at Γ, starting from the crystal as relaxed in r²SCANh", "program": "our DFT code", "run_in": "r²SCANh", "as_run": ["Our DFT code calculated the vibrations at Γ by perturbation theory in r²SCANh, for the relaxed crystal."], "in_general": "The harmonic frequencies at the zone centre of the primitive cell are calculated in the ground state's own method and magnetic order, for a metal or an insulator. They leave out the longitudinal shift, anharmonicity and the rest of the zone, so they can't show that a crystal is stable. Against 15 or more crystals' measurements, r²SCAN's and HSE06's highest frequency was typically 2 or 3% off, more if soft. Our DFT code gives the force constants, or VASP the forces on displaced atoms, from which our own scripts take them. The scripts impose the crystal's symmetry and the acoustic sum rule, and find the modes."}, "notes": ["Our DFT code calculated the vibrations at Γ by perturbation theory in r²SCANh, for the relaxed crystal."], "structure": {"cell": {"a": 5.696}, "sites": [["Ca", "4a", 0, 0, 0], ["S", "4b", 0.5, 0.5, 0.5]], "relaxed_in": "r²SCANh", "starting_structure": "a measured one from the Crystallography Open Database"}, "values": {"lowest_optical_vibration_at_Γ_in_cm⁻¹": 230, "highest_vibration_at_Γ_without_the_longitudinal_shift_in_cm⁻¹": 230}, "notes_on_the_results": {"notes": ["Optical vibrations at Γ in cm⁻¹: 230 (×3). Its kinetic energy is 56% S and 44% Ca. In a polar crystal these are the transverse frequencies.", "Each element's frequency in cm⁻¹, if one of its atoms moved in every primitive cell, all in step, with the other atoms held, as a root mean square over sites and directions: Ca 153 and S 171. The root mean square of all the frequencies at Γ, with the three acoustic ones as zero, is 163 cm⁻¹."]}, "run_times": {"this_calculation": ["Our DFT code, r²SCANh DFPT Γ-point phonons with their ground state (2 atoms, 6×6×6 k-mesh): 36 s on 16 vCPUs (Intel Xeon)."]}}